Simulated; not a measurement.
{"formula": "RhPd2Cu", "space_group": "P4/mmm", "property": "optical response and colour of a metal", "method": {"name": "r²SCAN", "program": "dft", "known_error": "In our tests on 21 metals, its reflectance near 633 nm missed the measured one by 4 percentage points in the median, but by 19 to 28 in copper, TiN and AuAl₂, and in an earlier test by 38 in VN."}, "notes": ["The spectrum is that of independent particles, without local fields or spin–orbit coupling. The free electrons' damping isn't calculated, but taken as 0.1 eV. The transitions between bands are smeared by 0.1 eV, and their lifetimes, which would smooth peaks and dips, are left out.", "A reflectance is a flat surface's at normal incidence, and the colour is that of its mirror reflection in daylight. They and ε are means over polarisations. The film is free-standing and has that mean ε, and the sunlight is AM1.5G. The sphere is far smaller than the wavelength, and a value for a range is a mean over photon energy.", "r²SCAN puts the filled d bands of Cu too high, so any transitions from them begin too low, in a true metal by some tenths of an eV. These are the figures of the magnetic order that is given, and can change much with that order. The plasma energy and colour can be far off if the moments are false.", "The lowest plasmon is taken as the first energy at which ε₁ rises through zero with an ε₂ under 2, or under 5 if that zero is sharp. The strongest peak of energy loss can lie far higher.", "The remaining notes are on the crystal's structure and ground state.", "r²SCAN can give a metal moments that are too large, or that the real one lacks, and can choose the wrong order."], "caution": "The crystal's structure or ground state is in some doubt; see the notes after the results.", "structure": {"cell": {"a": 2.738, "c": 7.413}, "sites": [["Rh", "1a", 0, 0, 0], ["Pd", "2h", 0.5, 0.5, 0.2611], ["Cu", "1b", 0, 0, 0.5]], "relaxed_in": "r²SCAN", "starting_structure": "a calculated one from the Alexandria database"}, "values": {"unscreened_plasma_energy_of_free_electrons_eV": 6.16, "least_unscreened_plasma_energy_over_polarisations_eV": 5.61, "polarisation_of_plasmon_and_onset": "across c", "lowest_plasmon_eV": 7.88, "interband_onset_eV": null, "reflectance_percent": {"450 nm": 65, "550 nm": 70, "633 nm": 73, "650 nm": 73}, "permittivity_at_633_nm": {"ε1": -18, "ε2": 24}, "interband_ε2": {"0.5 eV": 83, "0.75 eV": 76, "1 eV": 59, "1.25 eV": 44, "1.5 eV": 34, "2 eV": 22, "3 eV": 12, "5 eV": 5.0}, "plasmonic_quality_−ε1/ε2_at_633_nm": 0.75, "colour_CIELAB": {"L*": 87, "a*": 0, "b*": 4, "C*": 4}, "sunlight_absorbed_by_an_opaque_piece_percent": 27, "daylight_through_a_10_nm_film_percent": 19, "width_of_hyperbolic_range_eV": 0.0, "absorption_of_a_small_sphere_in_water_um2_per_um3": {"400 to 700 nm": 13, "700 to 1350 nm": 2.8}, "mean_interband_ε2_from_800_to_2500_nm": 58}, "ground_state": {"method": "r²SCAN", "program": "dft", "energy_above_hull_meV_per_atom": 58, "magnetic_order": "ferromagnetic"}, "notes_on_the_results": {"notes": ["The free electrons' plasma energy is 6.16 eV (6.4 across c and 5.6 along c). The plasmon is given for light polarised across c, where the crystal conducts best. With the transitions between bands, the lowest plasmon lies at 7.88 eV, where that polarisation's ε₁ rises through zero and ε₂, with the free electrons' part, is 2.0. By axis, the lowest plasmons are: 7.88 eV across c and 7.91 eV along c.", "For light polarised across c, the ε₂ of the transitions between bands is already over 1 at 0.3 eV, the lowest energy that is looked at, so no onset is given. A clear window, in which it stays under 1 just above the plasmon, is looked for only where the plasmon lies under 5 eV.", "The absorption of a small sphere of it in water has no strong, clear peak between 0.5 and 5 eV, but rises to 102 μm² per μm³ by 5 eV. The sphere's plasmon needs ε₁ near −3.5 and a small ε₂.", "The remaining notes are on the crystal's structure and ground state.", "The ground state leaves out spin–orbit coupling, which is strong on Rh, and can change or remove the moments, and with them the order and any gap."]}, "run_times": {"this_property": ["r²SCAN single point with independent-particle optics (4 atoms, 3,888 k-points, 72 bands, k·p interpolation between the k-points, spin-polarised): 2.9 min on 4 vCPUs (Intel Xeon)."]}}